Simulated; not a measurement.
{"formula": "Mg2Ir5AlB2", "space_group": "P4/mbm", "property": "surface energy and work function", "of": {"face": "(2 1 0)", "terminations": ["Mg, with Mg at 0.62 Å and Ir3Al at 0.74 Å beneath it as cut", "Ir2B2, with Ir at 0.26 Å beneath it as cut"]}, "method": {"name": "r²SCAN on a slab", "program": "dft", "known_error": "In our r²SCAN tests, work functions were 0.2 eV too low on average and up to 0.7 (37 faces of 16 crystals), and five elements' mean surface energies within 21% of measurement; compounds' are untested."}, "notes": ["The surface stress is rough: in our test on one face of a metal, it went from 0.8 to 1.9 N/m with the mesh and the thickness.", "The cut breaks 22.8 Mg–Ir (2.76 to 2.93 Å), 13.1 Ir–Ir (2.77 to 3.00 Å), 9.8 Ir–Al (2.57 Å), 9.8 Mg–B (2.62 to 2.88 Å) and 6.5 Ir–B (2.16 to 2.22 Å) bonds per nm², for the two new faces together.", "The slab's two sides differ, so its energy and stress are their means, and any pair of numbers is in the order of the terminations.", "The slab is bare and stoichiometric. A learned potential (PET-OMat) chose its cut and starting positions, from which r²SCAN relaxed it, with its middle held. A reconstruction may have been missed, and no other thickness was tried.", "The values leave out spin–orbit coupling."], "caution": "Some of these results are doubtful; see the notes after them.", "values": {"mean_surface_energy_J_per_m2": 2.28, "work_function_eV": [4.27, 5.16], "mean_tensile_surface_stress_averaged_over_directions_N_per_m": 1.6, "outer_atoms_move_out_from_slab_middle_A": [{"Mg": -0.26}, {"B": {"least": -0.45, "greatest": -0.32}, "Ir": -0.21}]}, "structure": {"cell": {"a": 9.387, "c": 2.919}, "sites": [["Mg", "4g", 0.1766, 0.6766, 0], ["Ir", "2c", 0, 0.5, 0.5], ["Ir", "8j", 0.0712, 0.2141, 0.5], ["Al", "2a", 0, 0, 0], ["B", "4g", 0.3741, 0.8741, 0]], "relaxed_in": "r²SCAN", "starting_structure": "a calculated one from the Materials Project", "slab": {"atoms": 60, "thickness_A": 12.6, "surface_cell": {"a": 2.92, "b": 20.99, "gamma": 90.0}}}, "ground_state": {"method": "r²SCAN", "program": "dft", "energy_above_hull_meV_per_atom": 0, "magnetic_order": "none"}, "notes_on_the_results": {"notes": ["The final run, on a finer mesh than the relaxation's, leaves forces of up to 0.09 eV/Å, so the moves are rough.", "Another cut of this face gives 2.32 J/m², as the mean of its two sides."]}, "run_times": {"this_property": ["The learned potential PET-OMat, first guess at the structure, which DFT may not use (20 atoms): 7 s on 4 vCPUs (Intel Xeon).", "The learned potential PET-OMat, screening and relaxations of candidate slabs, 3 runs (at most 112 atoms): from 45 s (1 face) to 2.4 min (9 faces) on 16 vCPUs, summing to 4.2 min.", "r²SCAN relaxation in a fixed cell, 3 runs (cell with vacuum): from 53 s (40 atoms, 52 k-points, 5 steps) to 4.2 min (60 atoms, 26 k-points, 8 steps) on 16 vCPUs, summing to 9.0 min.", "r²SCAN single point, 3 runs (cell with vacuum): from 77 s to 2.7 min (both of those: 60 atoms, 57 k-points) on 16 vCPUs, summing to 6.5 min.", "r²SCAN single point, 5 runs: from 80 s (20 atoms, 950 k-points) to 5.0 min (40 atoms, 95 k-points, cell with vacuum) on 4 vCPUs, summing to 15 min.", "r²SCAN relaxation in a fixed cell, 2 runs (40 atoms, 39 k-points, cell with vacuum): 3.0 min (6 steps) and 7.0 min (7 steps) on 4 vCPUs (Intel Xeon 6975P-C).", "Together these used 6.9 vCPU-hours.", "These runs were for 5 cuts of its faces together."]}}